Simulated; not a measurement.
{"formula": "BaAu10Bi", "space_group": "Pmmm", "property": "plasma frequency and Fermi velocity", "method": {"name": "r²SCAN", "program": "The DFT code and BoltzTraP2 26.3.1", "known_error": "In our tests on 28 metals, its plasma frequencies missed the measured ones by 13% in the median and were mostly too high, most of all in the magnets Fe and FeSn, at 1.7 and 2.6 times the measured."}, "notes": ["BoltzTraP2 interpolated the bands from 960 irreducible k-points. The sums over the Fermi surface are at 300 K, without spin–orbit coupling. The plasma frequency is Drude's, unscreened. All electrons are taken to have one mean free path λ, which isn't calculated. Correlations that make electrons heavier are left out."], "structure": {"cell": {"a": 4.586, "b": 5.698, "c": 9.861}, "sites": [["Ba", "1a", 0, 0, 0], ["Au", "1d", 0.5, 0, 0.5], ["Au", "1f", 0.5, 0.5, 0], ["Au", "2q", 0, 0, 0.3426], ["Au", "2r", 0, 0.5, 0.1829], ["Au", "4v", 0.5, 0.2469, 0.2481], ["Bi", "1g", 0, 0.5, 0.5]], "relaxed_in": "r²SCAN", "starting_structure": "a calculated one from the Alexandria database"}, "values": {"plasma_frequency_eV": 3.86, "rms_fermi_velocity_1e5_m_per_s": 6.23, "resistivity_times_mean_free_path_1e-16_ohm_m2": 22.1, "lowest_plasma_frequency_eV": 3.39, "highest_plasma_frequency_eV": 4.65, "resistivity_times_mean_free_path_along_best_axis_1e-16_ohm_m2": 16.0, "resistivity_times_mean_free_path_along_worst_axis_1e-16_ohm_m2": 28.4}, "ground_state": {"method": "r²SCAN", "program": "dft", "energy_above_hull_meV_per_atom": 28, "magnetic_order": "none"}, "notes_on_the_results": {"notes": ["The plasma frequency is 4.65 eV along a, 3.39 along b and 3.39 along c, with a root mean square of 3.86. On their own k-mesh, these sums have 0.31 states per eV and atom at the Fermi level.", "The resistivity times λ is 16.0 × 10⁻¹⁶ Ω m² along a, 26.4 along b and 28.4 along c, with a harmonic mean of 22.1.", "The remaining notes are on the crystal's structure and ground state.", "Spin–orbit coupling takes the ground state's density of states at the Fermi level from 0.32 to 0.42 per eV per atom."]}, "run_times": {"this_property": ["r²SCAN single point with band energies, 8 runs (12 atoms, 180 k-points): from 13 s (bands at 60 k-points) to 36 s (bands at 320 k-points) on 16 vCPUs (AMD EPYC), summing to 3.6 min.", "BoltzTraP2, band interpolation and Boltzmann transport, 4 runs (12 atoms, 5 bands): from 4 s (150 irreducible k-points) to 8 s (960 irreducible k-points) on 4 vCPUs (AMD EPYC), summing to 22 s.", "Together these used 59 vCPU-minutes."]}}